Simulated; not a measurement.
{"material": "amorphous SiO₂/largely crystalline HfO₂ with an oxide layer of 75% In and 25% Ta", "family": "dipole layers between amorphous silica and largely crystalline hafnia", "design": {"dopant": "Ta", "codopant": "In", "share": 75}, "added_cations_1e14_per_cm2": {"In": 5.44, "Ta": 1.81}, "method": "Learned potentials made this structure. NEP89 quenched the two films, and PET-MAD relaxed them, and then, with every mass set to 25 u, melted the middle of the stack at 5000 K, held it at 3200 K for 4.5 ps, cooled it to 1400 K in 9 ps and then to 100 K, and relaxed it. r²SCAN in our DFT code at 500 eV (PAW, Γ point, dipole correction) then relaxed it for up to 12 steps, towards 0.12 eV/Å. Atoms tagged 0 stayed where the potentials put them, and those tagged 2 moved as one body. The undoped stacks' and crystalline oxides' values were calculated beforehand in our DFT code, with the same PAW files. A threshold shift is the vacuum step of a blank, which is the same stack with a layer of HfO₂, less this stack's.", "check_against_measurements": {"summary": "This method missed its check against measured shifts twice. At first, against the stack with no layer, only three of La, Al, Y, Mg and Sc had the right sign, where four were asked. The blank was brought in after that, and Ti, Ta, Sr and three lanthanides were tried, the last with Y standing in for them in the melt. Differences between layers were then 0.32 V off (root mean square), where 0.25 was allowed and predicting no change gives 0.44. Against the blank, ten of the 11 shifts were too negative, and two of the three measured as positive weren't reproduced. The most negative shift was about twice the largest reported for it, and for the four new elements with negative measured shifts, differences were no better than predicting none. So the check supports a large change's direction, and not its size. Most measured doses are unknown, and two values are inferred from abstracts. The other elements, and the gap, thickness and energy, are unchecked.", "properties": {"threshold shift": {"bar": "missed, with differences between layers 0.32 V off, where 0.25 was allowed and predicting no change gives 0.44, and two of three measured positive shifts not reproduced", "least_change_taken_as_resolved": "0.75 V"}}}, "limits": "There is no silicon channel, gate metal or fixed charge, and the layer was put at the interface by hand. The potentials have no explicit long-range electrostatics. PET-MAD's energies favour large dipoles more than r²SCAN's do, so it probably exaggerates differences between layers. The slab's free faces can set its gap. The melt's height is fixed by an assumed volume for each oxide, which the added thickness mostly repeats.", "zero_of_the_shifts": "The blank only adds HfO₂ to HfO₂, which should shift nothing, yet its vacuum step lies 0.26 ± 0.05 V from that of the stack with no layer, for an unknown cause. So the zero of these shifts is unsure by about that much, and those from the blank were mostly more negative than the measured ones. This layer's mean shift is negative from the blank and positive from the stack with no layer, so the calculation doesn't show which way it moves a threshold.", "cells": 127, "threshold_shift_V": {"mean": -0.159, "standard_error": 0.066}, "added_thickness_angstrom": {"mean": 2.647, "standard_error": 0.022}, "slab_gap_r2SCAN_plus_HSE06_opening_eV": {"mean": 4.05, "standard_error": 0.051}, "energy_per_cation_from_crystalline_oxide_eV": {"mean": 0.359, "standard_error": 0.029}, "single_cells_shifts_V": [1.05, -1.58, -0.54, -1.7, -1.48, 0.9, 0.39, -0.17, -0.08, 0.21, -0.63, 0.55, -2.5, -0.56, 0.58, 0.83, -0.61, -0.41, -0.57, 0.04, -0.39, 1.03, -0.28, -0.26, -0.39, -1.05, -0.21, -0.81, -1.1, -0.04, 0.25, -1.06, -1.31, 1.14, 0.18, -0.49, 0.05, 0.67, -0.73, -0.63, -0.73, -0.18, -0.0, 0.2, 0.82, 0.08, 0.44, -1.13, 0.05, -0.27, 0.16, -0.05, 0.93, 0.17, 0.98, 0.9, -1.38, 0.41, 1.14, 0.5, -0.59, -0.11, 0.61, -0.26, -0.56, 0.06, -0.02, 0.09, -0.03, 0.02, -0.34, 1.58, 1.15, 0.7, -1.39, -0.61, 0.37, -0.56, -0.79, -0.61, -1.25, -0.48, -0.66, -0.09, 0.62, -1.18, -0.61, 0.11, -1.01, 1.39, 0.19, 0.05, 1.16, -0.01, -0.44, -0.53, 0.28, -0.12, -0.18, 0.45, -0.4, -0.48, 0.14, -1.85, -0.8, -0.25, 0.03, 0.35, -1.43, 0.22, -1.08, 0.63, -0.58, 0.2, 0.64, -0.01, -1.01, -0.06, -0.6, 0.8, -0.5, 0.64, -1.01, -0.07, 0.54, -1.25, -0.66], "report": "Means over 127 cells, each ± its standard error. Learned potentials melted, quenched and relaxed them, and r²SCAN relaxed their middles further.\nLeft out: 1 because the gap was under 0.2 eV.\nThreshold shift from the blank: −0.16 ± 0.07 V. Single cells scatter by 0.74 V, with quartiles of −0.61, −0.09 and +0.32 V.\nThat is a dipole of −0.06 ± 0.02 D for each added cation, counted positive where the hafnia's side is positive.\nFrom the stack with no layer, the shift would be +0.11 ± 0.07 V. The check against measurements didn't settle which zero is better. Of its oxygens, 37% also bind Si and 59% Hf. Its depths have a standard deviation of 2.1 Å.\nTa: effective coordination number 4.8, with Ta–O bonds of 1.93 Å. Of its oxygens, 21% also bind Si and 59% Hf. Its depths have a standard deviation of 1.6 Å.\nAgainst the stack with no layer, Si–O–Si bridges change by −1.8 ± 0.2 a cell, and oxygens on just one Si by +3.7 ± 0.4. Against the blank, whose HfO₂ itself opens about two bridges, they change by +0.2 ± 0.2 and −0.4 ± 0.4.\nCells with an O–O bond: 1.\nThickness added to the stack with no layer: +2.65 ± 0.02 Å. The melt was held 2.67 Å taller, by an assumed 36.8 Å³ for each added cation with its oxygen, so this thickness mostly repeats an input.\nGap of the whole slab: 4.05 ± 0.05 eV, against 5.09 in the blank. It is r²SCAN's mean of 2.99 eV, plus the 1.06 eV that HSE06 adds in 4 of the cells.\nIn r²SCAN the highest filled state lies 95% on O, with 33% in the two unmelted outer layers. In r²SCAN the lowest empty state lies 53% on O, 35% on In, 5% on Hf, with 3% in the two unmelted outer layers. A state's shares are as our DFT code divides it among the atoms, and another division would give other shares.\nEnergy to take in a cation from In₂O₃ (space group 206, relaxed in r²SCAN in VASP) and Ta₂O₅ (space group 15, relaxed in r²SCAN in VASP): +0.36 ± 0.03 eV. It includes what the fast quench leaves in the glass.\nr²SCAN's root mean square force on the melted atoms was 0.17 eV/Å before it relaxed them. The largest force left in a cell has a median of 0.10 eV/Å, and is at most 1.72.", "run_times": ["melt and quench of 2 cells with the learned potential PET-MAD, 64 runs (166 atoms): 2,047 to 6,101 s each on 4 vCPUs (AMD EPYC, Intel Xeon).", "r²SCAN relaxation in our DFT code, 128 runs (166 atoms): 127 to 1,337 s each on 16 vCPUs (AMD EPYC, Intel Xeon).", "HSE06 single point in our DFT code, 4 runs (166 atoms): 655 to 1,292 s each on 16 vCPUs (AMD EPYC, Intel Xeon)."]}